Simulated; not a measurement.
{"formula": "Y2Au4Zn", "space_group": "C2/m", "property": "Bader charges", "method": {"name": "r²SCAN, with Bader's analysis of the density", "program": "our DFT code", "known_error": "In our tests on over 100 crystals, our DFT code's and VASP's mean charges of an element differed by 0.01 e in the median, and by about 0.3 e at most, in perchlorates, where our DFT code's match a calculation with all the electrons."}, "notes": ["Sites are numbered by element in the order of the structure's list, and are given only where an element's atoms differ by 0.05 e or more.", "A Bader charge is not an oxidation state: in a salt it's usually smaller, and in an alloy it also counts how the atoms share the space.", "Our own script averages the atoms' charges, and gives any maximum of the density on a bond between two like atoms of a non-metal or metalloid to those atoms.", "Electrons between the atoms, as in an electride, count as an atom's unless the density has a maximum there.", "The values leave out spin–orbit coupling."], "values": {"mean_charges_e": {"Y": 1.79, "Au": -0.92, "Zn": 0.11}, "charges_of_unlike_sites_e": {"Au1": -0.81, "Au2": -1.04}, "mean_basin_volumes_Å3": {"Y": 14.9, "Au": 24.6, "Zn": 16.4}}, "structure": {"cell": {"a": 8.635, "b": 5.078, "c": 7.795, "beta": 122.19}, "sites": [["Y", "4i", 0.4359, 0, 0.2165], ["Au", "4i", 0.1776, 0, 0.3838], ["Au", "4i", 0.2189, 0, 0.7686], ["Zn", "2a", 0, 0, 0]], "relaxed_in": "r²SCAN", "starting_structure": "a calculated one from the Alexandria database"}, "ground_state": {"method": "r²SCAN", "program": "our DFT code", "energy_above_hull_meV_per_atom": 88, "magnetic_order": "none"}, "run_times": {"this_property": ["Our DFT code, r²SCAN single point with Bader charges (7 atoms, 700 k-points): 20 s on 16 vCPUs (Intel Xeon)."]}}